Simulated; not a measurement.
{"formula": "TbRuSi", "space_group": "Pnma", "property": "electric field gradients and quadrupole couplings", "method": {"name": "r²SCAN", "program": "our DFT code", "known_error": "In our tests on 74 crystals, 83 quadrupole couplings of various elements lay typically 10% from the measured ones, and within 25% four times in five, though small ones can be far off."}, "notes": ["The gradients are for atoms at rest. Vzz is the tensor's principal value of largest size. A coupling is the size of eQVzz/h, for the isotope's tabulated quadrupole moment Q (Stone, IAEA, INDC(NDS)-0833, 2021).", "In our tests on five metals of lanthanides with 4f in the core, each relaxed in both codes, our DFT code's and VASP's gradients at atoms other than the lanthanide and Pt differed by up to a quarter, and small ones and their asymmetries by more.", "Any hyperfine field from the 4f moments of Tb is left out.", "The remaining notes are on the crystal's structure and ground state.", "A real form can lie above another if it is made at high pressure or temperature. DFT can also misrank two forms, as r²SCAN puts rutile above anatase, and hcp Co above bcc.", "Tb is calculated as trivalent, with its 4f electrons held in the core, so their moment and levels are left out. Its PAW file is pslibrary's, regenerated with an added f projector that was set by agreement with VASP."], "caution": "Some of these results are doubtful; see the notes after them.", "values": {"sites": {"Tb": {"Vzz_1e21_V_per_m2": null}, "Ru": {"Vzz_1e21_V_per_m2": 7.62, "asymmetry": 0.12, "Vzz_axis": "at 18° to its shortest bond (to Si)", "isotope": "101Ru", "quadrupole_coupling_size_MHz": 84.7, "highest_NQR_line_MHz": 25.4}, "Si": {"Vzz_1e21_V_per_m2": 2.14, "asymmetry": 0.63}}}, "structure": {"cell": {"a": 7.021, "b": 4.362, "c": 7}, "sites": [["Tb", "4c", 0.0181, 0.25, 0.1856], ["Ru", "4c", 0.3491, 0.25, 0.932], ["Si", "4c", 0.1929, 0.25, 0.6068]], "relaxed_in": "r²SCAN", "starting_structure": "a calculated one from the Materials Project"}, "ground_state": {"method": "r²SCAN", "program": "our DFT code", "energy_above_hull_meV_per_atom": 17, "magnetic_order_without_4f_moments": "none"}, "notes_on_the_results": {"notes": ["In 10²¹ V/m², Vzz comes out as +8.61 (asymmetry 0.45) at Tb. That isn't given as a value, since the 4f electrons are frozen as a round shell, which leaves out their own gradient.", "Among the atoms of Ru, Vzz lies along 2 different directions.", "By Löwdin's projections, Ru's d orbitals hold 7.51 electrons, and dxy + dx²−y² − (dxz + dyz)/2 − dz² is +0.08, with z along the axis of Vzz. These counts move charge from anions to cations, so they compare only between sites with like neighbours, and to about 0.03 electron. A positive imbalance makes Vzz more positive, but uneven p orbitals, which aren't counted, often outweigh it.", "At Si, a coarser mesh of k-points may change the gradient by up to a quarter, or by 0.04 × 10²¹ V/m² where it is small.", "The remaining notes are on the crystal's structure and ground state.", "The crystal lies 17 meV per atom above another structure of this formula, one built by analogy with a form of GdRuSi, in space group P4/nmm."]}, "run_times": {"this_property": ["Our DFT code, r²SCAN single point with electric field gradients (12 atoms, 882 k-points): 16 s on 16 vCPUs (AMD EPYC).", "Our DFT code, r²SCAN single point with electric field gradients (12 atoms, 400 k-points): 22 s on 4 vCPUs (AMD EPYC).", "Our DFT code, r²SCAN single point (12 atoms, 400 k-points): 31 s on 4 vCPUs (AMD EPYC).", "Together these used 7.8 vCPU-minutes."]}}